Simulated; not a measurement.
{"formula": "Rb3NaPu2Se6", "space_group": "C2/m", "property": "orbital make-up of the electronic states", "method": {"name": "r²SCAN+rVV10, with Löwdin's projections of the states", "program": "our DFT code", "known_error": "In our tests on 61 crystals, our DFT code and VASP agreed within 0.05 eV on a centre and 1 point on a share nine times in ten, but another choice of orbitals often changes a share by 10 to 60% of itself, and typically moves a centre by 0.1 eV, or by 0.3 for an early metal's d and 0.7 for a metal's p."}, "notes": ["Our DFT code projects the states on free atoms' orbitals, made orthogonal by Löwdin's method, and our own script averages over energy, so counts and shares are approximate.", "A shell's centre is the mean energy of the middle 80% of its filled states, over all its element's atoms, and its marks are the means around their 10% and 90% points. Its count includes its share of the bonds, so a formally empty shell has one too.", "Energies are from the valence-band top, and states are counted down to −12 eV, or −17 for Rb 4p, Pu 6d and Se 4p. A shell may have gaps between its marks, so its centre is a mean and needn't be a level. Weight in a distant band can pull a mark far out, and the centre too.", "In reality the 5f states of Pu are much changed by spin–orbit coupling and by correlation, which are left out, so their figures are only a rough guide.", "The shares of the highest filled and the lowest empty state are means over any states that are degenerate with them. Those within 0.3 eV can differ, since a flatter band nearby can outweigh that state.", "The rest of the states lies in shells that aren't named, such as most elements' outer s, or in no orbital, as between the atoms. Most metals' empty p shells aren't projected on, so their neighbours' counts and shares take in part of that weight.", "The d shell of Pu is wide enough to take in part of the neighbours' states, so its weight in the filled states can be too high.", "These states are calculated without spin–orbit coupling, which would split Rb 4p and Se 4p.", "The remaining notes are on the crystal's structure and ground state.", "A partly filled 5f shell has several states in r²SCAN, and a calculation can end in one that is up to 0.1 eV per atom above the lowest, with another gap and another ranking of the magnetic orders.", "r²SCAN puts the filled 5f levels of plutonium too high and the empty ones too low, so the real gap may be much wider than r²SCAN's.", "With spin–orbit coupling a gap in r²SCAN+rVV10 is usually too narrow, so it needn't be nearer the real one than the gap without.", "r²SCAN+rVV10 can choose the wrong magnetic order, or give one to a crystal that really has none."], "caution": "The crystal's structure or ground state is in some doubt; see the notes after the results.", "values": {"filled_shells": {"Rb 4p": {"electrons_per_atom": 6.0, "centre_eV": -10.5, "lower_mark_eV": -11.0, "upper_mark_eV": -10.3}, "Pu 6d": {"electrons_per_atom": 2.4, "centre_eV": null, "lower_mark_eV": null, "upper_mark_eV": -1.1}, "Pu 5f": {"electrons_per_atom": 5.1, "centre_eV": -1.21, "lower_mark_eV": -1.9, "upper_mark_eV": -0.3}, "Se 4p": {"electrons_per_atom": 4.7, "centre_eV": -1.4, "lower_mark_eV": -2.5, "upper_mark_eV": -0.4}}, "shares_within_0.3_eV_of_the_valence_band_top_percent": {"Se 4p": 57, "Pu 5f": 39, "Pu 6d": 1, "the rest": 3}, "shares_within_0.3_eV_of_the_conduction_band_bottom_percent": {"Pu 5f": 85, "Se 4p": 12, "Pu 6d": 2, "the rest": 2}, "shares_of_the_highest_filled_state_percent": {"Pu 5f": 65, "Se 4p": 34, "the rest": 1}, "shares_of_the_lowest_empty_state_percent": {"Pu 5f": 95, "Se 4p": 4, "the rest": 1}}, "structure": {"cell": {"a": 7.403, "b": 12.819, "c": 8.189, "beta": 107.4}, "sites": [["Rb", "2a", 0, 0, 0], ["Rb", "4g", 0, 0.3441, 0], ["Na", "2d", 0, 0.5, 0.5], ["Pu", "4h", 0, 0.1678, 0.5], ["Se", "4i", 0.2091, 0, 0.6924], ["Se", "8j", 0.2448, 0.3213, 0.6994]], "relaxed_in": "r²SCAN+rVV10", "starting_structure": "a calculated one from the Alexandria database"}, "ground_state": {"method": "r²SCAN+rVV10", "program": "our DFT code", "energy_above_hull_meV_per_atom": 0, "magnetic_order": "antiferromagnetic"}, "notes_on_the_results": {"notes": ["Part of Pu 6d lies far down, among the s bands, which pull its lower mark down to −11.7 eV, and can pull its centre too, which comes out at −3.57 eV, so neither is given as a value.", "The highest energy at which Rb 4p holds most of the states is −10.02 eV, and the next band begins 6.95 eV above that.", "The remaining notes are on the crystal's structure and ground state.", "The ground state's moments on plutonium are the spins alone, without the orbital moments that spin–orbit coupling brings. The real moments on plutonium, and their order, may be quite different, or they may vanish.", "In its magnetic order, a distortion strains the crystal by up to 1.0% and shifts atoms by up to 0.01 Å, which is averaged out in the structure that is given.", "The ground state's band edges weren't searched for again with spin–orbit coupling, so its gap with that may be too wide."]}, "run_times": {"this_property": ["Our DFT code, r²SCAN+rVV10 single point with density of states (24 atoms, 48 k-points, 280-point k-mesh for the density of states, spin-polarised): 12 min on 16 vCPUs (AMD EPYC)."]}}